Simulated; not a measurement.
{"series": "Fluorite oxides with 4 La on cation sites and 2 anion vacancies, in a cell of 32 formula units, as a (001) film at 0% strain", "what_changes": "the host", "about": "These values are gathered from the members' own records, and the series may have further members that aren't given here. A pair of members is compared in the methods that have both. The methods disagree on it if two put it in opposite orders, each by more than any stated margin, and it's otherwise too close to tell if one is within that margin. Signs are counted likewise. A percentage is null where the mean size is within the margin. Agreement between methods doesn't show that they're right.", "quantities": [{"quantity": "the monoclinic (P2₁/c) phase's energy over that of the polar phase in the film's named orientation, in meV per formula unit", "methods_and_checks": ["DFT, from structures that the learned potential PET-MAD proposed. Each semilocal functional has its own relaxations, and any other method is a single point on those of r²SCAN+rVV10. A film is a bulk cell, strained from its own composition's stress-free polar phase. This phase takes its lowest orientation on that plane in r²SCAN+rVV10, while the polar one that it's set against isn't turned. The other methods mostly keep that orientation, which needn't be their lowest. The nearest checks against measurements follow, for r²SCAN+rVV10. The tetragonal phase's energy over the monoclinic's at 0 K, against the heats of that change in hot HfO2 and ZrO2: 28% too high on 2 values (mark 30%); the change is 98% off. This missed our marks. Whether the dopants with which one lab found a high remanent polarisation (Y, La, Sr, Ba, Nd, Sm and Er) favour polar over monoclinic HfO2, at 6.25%, more than those with a low one (Al, Ga, In, Mg, Co and Ni): 42 of 42 pairs go the right way. This met our marks. The order within either group wasn't tested. Which way HfO2's phases move with more Y, Sr, Ba, Mg or Ce, against experiment: 5 of 6 go the right way. This met our marks. The wrong one is Mg's."], "members": [{"member": "Hf0.5Zr0.5O2", "r²SCAN": -6.7, "PBEsol": -7.1, "LDA": 7.1, "HSE06": -15.2}, {"member": "HfO2", "r²SCAN": -10.1, "PBEsol": -10.2, "LDA": 3.3, "HSE06": -17.8}, {"member": "ZrO2", "note": "The polar phase isn't kept in LDA. Its own record lists a doubt. The cell that is listed as the polar phase is strongly distorted, and lies 39% of the way to the tetragonal phase.", "r²SCAN": -2.9, "PBEsol": -0.5, "HSE06": -13.8}]}, {"quantity": "the tetragonal (P4₂/nmc) phase's energy over that of the polar phase in the film's named orientation, in meV per formula unit", "methods_and_checks": ["DFT, from structures that the learned potential PET-MAD proposed. Each semilocal functional has its own relaxations, and any other method is a single point on those of r²SCAN+rVV10. A film is a bulk cell, strained from its own composition's stress-free polar phase. This phase takes its lowest orientation on that plane in r²SCAN+rVV10, while the polar one that it's set against isn't turned. The other methods mostly keep that orientation, which needn't be their lowest. The nearest checks against measurements follow, for r²SCAN+rVV10. The tetragonal phase's energy over the monoclinic's at 0 K, against the heats of that change in hot HfO2 and ZrO2: 28% too high on 2 values (mark 30%); the change is 98% off. This missed our marks. Whether the dopants with which one lab found a high remanent polarisation (Y, La, Sr, Ba, Nd, Sm and Er) favour polar over monoclinic HfO2, at 6.25%, more than those with a low one (Al, Ga, In, Mg, Co and Ni): 42 of 42 pairs go the right way. This met our marks. The order within either group wasn't tested. Which way HfO2's phases move with more Y, Sr, Ba, Mg or Ce, against experiment: 5 of 6 go the right way. This met our marks. The wrong one is Mg's."], "members": [{"member": "Hf0.5Zr0.5O2", "note": "Its own record lists a doubt. The cell that is listed as tetragonal is so only on average. It has distorted with the cell's own period, and only 24% of the Hf and Zr that could have eight bonds keep them. An undistorted tetragonal phase would lie higher.", "r²SCAN": -10.6, "PBEsol": -16.0, "LDA": -28.0, "HSE06": -14.4}, {"member": "HfO2", "note": "No value, as the tetragonal phase distorted past our own limits for counting it as that phase."}, {"member": "ZrO2", "note": "The polar phase isn't kept in LDA. Its own record lists a doubt. The cell that is listed as the polar phase is strongly distorted, and lies 39% of the way to the tetragonal phase. Of the Hf and Zr that could have eight bonds in the tetragonal cell, fewer keep them in r²SCAN (24%) than in r²SCAN+rVV10 (76%). So that cell has distorted there, and part of the difference between the functionals is one of structure.", "PBEsol": -26.6, "HSE06": -21.1}]}, {"quantity": "the best-oriented polar phase's energy over that of the polar phase in the film's named orientation, in meV per formula unit", "methods_and_checks": ["DFT, from structures that the learned potential PET-MAD proposed. Each semilocal functional has its own relaxations, and any other method is a single point on those of r²SCAN+rVV10. A film is a bulk cell, strained from its own composition's stress-free polar phase. This phase takes its lowest orientation on that plane in r²SCAN+rVV10, while the polar one that it's set against isn't turned. The other methods mostly keep that orientation, which needn't be their lowest. The nearest checks against measurements follow, for r²SCAN+rVV10. The tetragonal phase's energy over the monoclinic's at 0 K, against the heats of that change in hot HfO2 and ZrO2: 28% too high on 2 values (mark 30%); the change is 98% off. This missed our marks. Whether the dopants with which one lab found a high remanent polarisation (Y, La, Sr, Ba, Nd, Sm and Er) favour polar over monoclinic HfO2, at 6.25%, more than those with a low one (Al, Ga, In, Mg, Co and Ni): 42 of 42 pairs go the right way. This met our marks. The order within either group wasn't tested. Which way HfO2's phases move with more Y, Sr, Ba, Mg or Ce, against experiment: 5 of 6 go the right way. This met our marks. The wrong one is Mg's."], "members": [{"member": "Hf0.5Zr0.5O2", "r²SCAN+rVV10": 0.0, "r²SCAN": 0.0, "PBEsol": 0.0, "LDA": 0.0, "HSE06": 0.0}, {"member": "HfO2", "r²SCAN+rVV10": 0.0, "r²SCAN": 0.0, "PBEsol": 0.0, "LDA": 0.0, "HSE06": 0.0}, {"member": "ZrO2", "note": "The polar phase isn't kept in LDA. Its own record lists a doubt. The cell that is listed as the polar phase is strongly distorted, and lies 39% of the way to the tetragonal phase. The cell that is listed as the best-oriented polar phase is strongly distorted, and lies 39% of the way to the tetragonal phase. In LDA, the best-oriented polar phase relaxed to a structure nearer to the tetragonal phase.", "r²SCAN+rVV10": 0.0, "r²SCAN": 0.0, "PBEsol": 0.0, "HSE06": 0.0}], "agreement": {"margin": 2.0, "all methods": {"on_each_member's_sign": {"agree": 0, "disagree": 0, "too_close_to_tell": 3}, "on_each_pair's_order": {"agree": 0, "disagree": 0, "too_close_to_tell": 3}}, "r²SCAN against r²SCAN+rVV10": {"on_each_member's_sign": {"agree": 0, "disagree": 0, "too_close_to_tell": 3}, "on_each_pair's_order": {"agree": 0, "disagree": 0, "too_close_to_tell": 3}, "mean_difference": 0.0, "mean_absolute_difference_as_percent_of_the_mean_size": null, "mean_absolute_difference_in_changes_between_members_as_percent_of_their_mean_size": null}, "PBEsol against r²SCAN+rVV10": {"on_each_member's_sign": {"agree": 0, "disagree": 0, "too_close_to_tell": 3}, "on_each_pair's_order": {"agree": 0, "disagree": 0, "too_close_to_tell": 3}, "mean_difference": 0.0, "mean_absolute_difference_as_percent_of_the_mean_size": null, "mean_absolute_difference_in_changes_between_members_as_percent_of_their_mean_size": null}, "HSE06 against r²SCAN+rVV10": {"on_each_member's_sign": {"agree": 0, "disagree": 0, "too_close_to_tell": 3}, "on_each_pair's_order": {"agree": 0, "disagree": 0, "too_close_to_tell": 3}, "mean_difference": 0.0, "mean_absolute_difference_as_percent_of_the_mean_size": null, "mean_absolute_difference_in_changes_between_members_as_percent_of_their_mean_size": null}, "LDA against r²SCAN+rVV10": {"on_each_member's_sign": {"agree": 0, "disagree": 0, "too_close_to_tell": 2}, "on_each_pair's_order": {"agree": 0, "disagree": 0, "too_close_to_tell": 1}, "mean_difference": 0.0, "mean_absolute_difference_as_percent_of_the_mean_size": null, "mean_absolute_difference_in_changes_between_members_as_percent_of_their_mean_size": null}}}, {"quantity": "the polar phase's gap, in eV", "methods_and_checks": ["DFT, from structures that the learned potential PET-MAD proposed. Each semilocal functional has its own relaxations, and any other method is a single point on those of r²SCAN+rVV10. A film is a bulk cell, strained from its own composition's stress-free polar phase. The gap counts a defect's level. The nearest checks against measurements follow. The HSE06 gap, against a film of Hf0.5Zr0.5O2: 6% too high on 1 value (mark 10%). This met our marks."], "members": [{"member": "Hf0.5Zr0.5O2", "r²SCAN+rVV10": 4.19, "r²SCAN": 4.21, "PBEsol": 3.7, "LDA": 3.65, "HSE06": 5.3}, {"member": "HfO2", "r²SCAN+rVV10": 4.33, "r²SCAN": 4.36, "PBEsol": 3.83, "LDA": 3.78, "HSE06": 5.45}, {"member": "ZrO2", "note": "The polar phase isn't kept in LDA. Its own record lists a doubt. The cell that is listed as the polar phase is strongly distorted, and lies 39% of the way to the tetragonal phase.", "r²SCAN+rVV10": 4.04, "r²SCAN": 4.09, "PBEsol": 3.58, "HSE06": 5.16}], "agreement": {"margin": 0.03, "all methods": {"on_each_member's_sign": {"agree": 3, "disagree": 0}, "on_each_pair's_order": {"agree": 3, "disagree": 0}}, "r²SCAN against r²SCAN+rVV10": {"on_each_member's_sign": {"agree": 3, "disagree": 0}, "on_each_pair's_order": {"agree": 3, "disagree": 0}, "mean_difference": 0.0333, "mean_absolute_difference_as_percent_of_the_mean_size": 0.8, "mean_absolute_difference_in_changes_between_members_as_percent_of_their_mean_size": 10.3}, "PBEsol against r²SCAN+rVV10": {"on_each_member's_sign": {"agree": 3, "disagree": 0}, "on_each_pair's_order": {"agree": 3, "disagree": 0}, "mean_difference": -0.483, "mean_absolute_difference_as_percent_of_the_mean_size": 11.5, "mean_absolute_difference_in_changes_between_members_as_percent_of_their_mean_size": 13.8}, "HSE06 against r²SCAN+rVV10": {"on_each_member's_sign": {"agree": 3, "disagree": 0}, "on_each_pair's_order": {"agree": 3, "disagree": 0}, "mean_difference": 1.12, "mean_absolute_difference_as_percent_of_the_mean_size": 26.7, "mean_absolute_difference_in_changes_between_members_as_percent_of_their_mean_size": 3.4}, "LDA against r²SCAN+rVV10": {"on_each_member's_sign": {"agree": 2, "disagree": 0}, "on_each_pair's_order": {"agree": 1, "disagree": 0}, "mean_difference": -0.545, "mean_absolute_difference_as_percent_of_the_mean_size": 12.8, "mean_absolute_difference_in_changes_between_members_as_percent_of_their_mean_size": 7.1}}}, {"quantity": "the barrier to uniform reversal across the cation planes, in meV per formula unit", "methods_and_checks": ["DFT, from structures that the learned potential PET-MAD proposed. Each semilocal functional has its own relaxations, and any other method is a single point on those of r²SCAN+rVV10. A film is a bulk cell, strained from its own composition's stress-free polar phase. A barrier is its top over the starting state, so it leaves out the larger climb from any lower structure on the way. Barriers have no measured values. The nearest checks against measurements follow, for r²SCAN+rVV10. The steepest slope of a uniform reversal's energy against its polarisation, on the route where it's least, against the coercive fields along c of (111) HfO2 films with Ce, Y or Zr: 7.7 times as large on 5 values (mark 50%). This missed our marks. Films switch by nuclei and moving walls."], "members": [{"member": "Hf0.5Zr0.5O2", "note": "Its own record lists a doubt. On the route across the cation planes, in r²SCAN+rVV10, r²SCAN, PBEsol and LDA, an atom ends on another site than its own, as when it fills a vacancy. That hop is part of the route's energies and of the charge that it moves.", "r²SCAN+rVV10": 177.9, "r²SCAN": 181.1, "PBEsol": 173.0, "LDA": 180.0, "HSE06": 195.5}, {"member": "HfO2", "note": "Its own record lists a doubt. On the route across the cation planes, in r²SCAN+rVV10, r²SCAN, PBEsol and LDA, an atom ends on another site than its own, as when it fills a vacancy. That hop is part of the route's energies and of the charge that it moves.", "r²SCAN+rVV10": 187.1, "r²SCAN": 189.6, "PBEsol": 180.6, "LDA": 187.3, "HSE06": 201.2}, {"member": "ZrO2", "note": "No value, as the reversed state relaxed to a structure nearer to the tetragonal phase."}], "agreement": {"margin": 2.0, "all methods": {"on_each_member's_sign": {"agree": 2, "disagree": 0}, "on_each_pair's_order": {"agree": 1, "disagree": 0}}, "r²SCAN against r²SCAN+rVV10": {"on_each_member's_sign": {"agree": 2, "disagree": 0}, "on_each_pair's_order": {"agree": 1, "disagree": 0}, "mean_difference": 2.85, "mean_absolute_difference_as_percent_of_the_mean_size": 1.6, "mean_absolute_difference_in_changes_between_members_as_percent_of_their_mean_size": 7.6}, "PBEsol against r²SCAN+rVV10": {"on_each_member's_sign": {"agree": 2, "disagree": 0}, "on_each_pair's_order": {"agree": 1, "disagree": 0}, "mean_difference": -5.7, "mean_absolute_difference_as_percent_of_the_mean_size": 3.1, "mean_absolute_difference_in_changes_between_members_as_percent_of_their_mean_size": 17.4}, "LDA against r²SCAN+rVV10": {"on_each_member's_sign": {"agree": 2, "disagree": 0}, "on_each_pair's_order": {"agree": 1, "disagree": 0}, "mean_difference": 1.15, "mean_absolute_difference_as_percent_of_the_mean_size": 0.6, "mean_absolute_difference_in_changes_between_members_as_percent_of_their_mean_size": 20.7}, "HSE06 against r²SCAN+rVV10": {"on_each_member's_sign": {"agree": 2, "disagree": 0}, "on_each_pair's_order": {"agree": 1, "disagree": 0}, "mean_difference": 15.8, "mean_absolute_difference_as_percent_of_the_mean_size": 8.7, "mean_absolute_difference_in_changes_between_members_as_percent_of_their_mean_size": 38.0}}}, {"quantity": "the barrier on the lowest free path found, in meV per formula unit", "methods_and_checks": ["DFT, from structures that the learned potential PET-MAD proposed. Each semilocal functional has its own relaxations, and any other method is a single point on those of r²SCAN+rVV10. A film is a bulk cell, strained from its own composition's stress-free polar phase. A barrier is its top over the starting state, so it leaves out the larger climb from any lower structure on the way. On a free path the rows of atoms needn't reverse in step, so its barrier depends on the cell's size. The main method is r²SCAN+rVV10. The other methods have only the saddle that is highest in the main one. Barriers have no measured values. The nearest checks against measurements follow, for r²SCAN+rVV10. The steepest slope of a uniform reversal's energy against its polarisation, on the route where it's least, against the coercive fields along c of (111) HfO2 films with Ce, Y or Zr: 7.7 times as large on 5 values (mark 50%). This missed our marks. Films switch by nuclei and moving walls."], "members": [{"member": "Hf0.5Zr0.5O2", "note": "Not every route had a reversed state to search towards. The free path began as the route across the cation planes. Its own record lists a doubt. On the route across the cation planes, in r²SCAN+rVV10, r²SCAN, PBEsol and LDA, an atom ends on another site than its own, as when it fills a vacancy. That hop is part of the route's energies and of the charge that it moves. r²SCAN+rVV10 found no saddle near the free path's top, which was only relaxed across PET-MAD's path, and wasn't relaxed in other functionals. The free path's top lies at 6.79 eV a cell in PET-MAD and 2.20 in r²SCAN+rVV10, where an atom has moved 1.31 Å from the path. So the search is a poor guide here, and it wasn't tested that this saddle still joins the two states.", "r²SCAN+rVV10": 69.1, "HSE06": 64.6}, {"member": "HfO2", "note": "Not every route had a reversed state to search towards. The free path began as the route across the cation planes. Its own record lists a doubt. On the route across the cation planes, in r²SCAN+rVV10, r²SCAN, PBEsol and LDA, an atom ends on another site than its own, as when it fills a vacancy. That hop is part of the route's energies and of the charge that it moves.", "r²SCAN+rVV10": 81.3, "r²SCAN": 77.2, "PBEsol": 74.9, "LDA": 80.9, "HSE06": 77.4}, {"member": "ZrO2", "note": "No value, for a reason that its own record gives."}], "agreement": {"margin": 2.0, "all methods": {"on_each_member's_sign": {"agree": 2, "disagree": 0}, "on_each_pair's_order": {"agree": 1, "disagree": 0}}, "HSE06 against r²SCAN+rVV10": {"on_each_member's_sign": {"agree": 2, "disagree": 0}, "on_each_pair's_order": {"agree": 1, "disagree": 0}, "mean_difference": -4.2, "mean_absolute_difference_as_percent_of_the_mean_size": 5.6, "mean_absolute_difference_in_changes_between_members_as_percent_of_their_mean_size": 4.9}}}, {"quantity": "the polarisation that reverses across the cation planes, in μC/cm²", "methods_and_checks": ["DFT, from structures that the learned potential PET-MAD proposed. Each semilocal functional has its own relaxations, and any other method is a single point on those of r²SCAN+rVV10. A film is a bulk cell, strained from its own composition's stress-free polar phase. The nearest checks against measurements follow, for r²SCAN+rVV10. The polarisation by the tetragonal route, against spontaneous ones inferred from Y-doped HfO2 films: 12% off on 3 values (mark 20%). This met our marks. That polarisation, against √3 times the remanent one of (111) HfO2 films with Ce, Y or Zr: 2.1 times as large on 5 values (mark 20%); the changes are 46% off; 2 of 2 go the right way. This missed our marks. A remanent value counts only the part of a film that is polar and switches."], "members": [{"member": "Hf0.5Zr0.5O2", "note": "Its own record lists a doubt. On the route across the cation planes, in r²SCAN+rVV10, r²SCAN, PBEsol and LDA, an atom ends on another site than its own, as when it fills a vacancy. That hop is part of the route's energies and of the charge that it moves.", "r²SCAN+rVV10": 73.5, "r²SCAN": 74.2, "PBEsol": 74.4, "LDA": 76.2}, {"member": "HfO2", "note": "Its own record lists a doubt. On the route across the cation planes, in r²SCAN+rVV10, r²SCAN, PBEsol and LDA, an atom ends on another site than its own, as when it fills a vacancy. That hop is part of the route's energies and of the charge that it moves.", "r²SCAN+rVV10": 73.7, "r²SCAN": 74.5, "PBEsol": 74.3, "LDA": 75.2}, {"member": "ZrO2", "note": "No value, as the reversed state relaxed to a structure nearer to the tetragonal phase."}], "agreement": {"margin": 0.3, "all methods": {"on_each_member's_sign": {"agree": 2, "disagree": 0}, "on_each_pair's_order": {"agree": 0, "disagree": 0, "too_close_to_tell": 1}}, "r²SCAN against r²SCAN+rVV10": {"on_each_member's_sign": {"agree": 2, "disagree": 0}, "on_each_pair's_order": {"agree": 0, "disagree": 0, "too_close_to_tell": 1}, "mean_difference": 0.75, "mean_absolute_difference_as_percent_of_the_mean_size": 1.0, "mean_absolute_difference_in_changes_between_members_as_percent_of_their_mean_size": null}, "PBEsol against r²SCAN+rVV10": {"on_each_member's_sign": {"agree": 2, "disagree": 0}, "on_each_pair's_order": {"agree": 0, "disagree": 0, "too_close_to_tell": 1}, "mean_difference": 0.75, "mean_absolute_difference_as_percent_of_the_mean_size": 1.0, "mean_absolute_difference_in_changes_between_members_as_percent_of_their_mean_size": null}, "LDA against r²SCAN+rVV10": {"on_each_member's_sign": {"agree": 2, "disagree": 0}, "on_each_pair's_order": {"agree": 0, "disagree": 0, "too_close_to_tell": 1}, "mean_difference": 2.1, "mean_absolute_difference_as_percent_of_the_mean_size": 2.9, "mean_absolute_difference_in_changes_between_members_as_percent_of_their_mean_size": null}}}]}